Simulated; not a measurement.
{"formula": "Cs4MnAs2Cl12", "space_group": "R-3m", "property": "Bader charges", "method": {"name": "r²SCAN+U+rVV10 (U = 1.7 eV on Mn), with Bader's analysis of the density", "program": "our DFT code", "known_error": "In our tests on over 100 crystals, our DFT code's and VASP's mean charges of an element differed by 0.01 e in the median, and by about 0.3 e at most, in perchlorates, where our DFT code's match a calculation with all the electrons."}, "notes": ["Sites are numbered by element in the order of the structure's list, and are given only where an element's atoms differ by 0.05 e or more.", "A Bader charge is not an oxidation state: in a salt it's usually smaller, and in an alloy it also counts how the atoms share the space.", "Our own script averages the atoms' charges, and gives any maximum of the density on a bond between two like atoms of a non-metal or metalloid to those atoms.", "The remaining notes are on the crystal's structure and ground state.", "In our tests on five chlorides and bromides, the gap in r²SCAN with a U was up to 1.5 eV too narrow.", "r²SCAN+U+rVV10 can choose the wrong magnetic order, or give one to a crystal that really has none."], "caution": "The crystal's structure or ground state is in some doubt; see the notes after the results.", "values": {"mean_charges_e": {"Cs": 0.88, "Mn": 1.46, "As": 1.38, "Cl": -0.64}, "charges_of_unlike_sites_e": {"Cl1": -0.56, "Cl2": -0.73}, "mean_basin_volumes_Å3": {"Cs": 35.9, "Mn": 11.0, "As": 14.3, "Cl": 30.3}}, "structure": {"cell": {"a": 7.303, "c": 35.617}, "sites": [["Cs", "6c", 0, 0, 0.1222], ["Cs", "6c", 0, 0, 0.3728], ["Mn", "3a", 0, 0, 0], ["As", "6c", 0, 0, 0.2445], ["Cl", "18h", 0.1544, 0.8456, 0.2092], ["Cl", "18h", 0.1621, 0.8379, 0.9589]], "relaxed_in": "r²SCAN+U+rVV10 (U = 1.7 eV on Mn)", "starting_structure": "a guess, made by putting other elements into another crystal's structure, and relaxing or resizing it with learned potentials"}, "ground_state": {"method": "r²SCAN+U+rVV10", "program": "our DFT code", "energy_above_hull_meV_per_atom": 2, "magnetic_order": "antiferromagnetic", "kind_of_order_is_decided_in_this_method": false}, "notes_on_the_results": {"notes": ["The remaining notes are on the crystal's structure and ground state.", "The magnetic order is undecided, since the lowest states are too close to rank with confidence. The spins lie 7.3 Å or more apart and hardly couple, so they would be paramagnetic at all but the lowest temperatures.", "The gap depends on the order: in r²SCAN+U+rVV10 and on the same k-points, another state, with a net moment of 5.0 μB per formula unit, has a gap that is 0.18 eV narrower."]}, "run_times": {"this_property": ["Our DFT code, r²SCAN+U+rVV10 single point with Bader charges (38 atoms, 64 k-points, spin-polarised): 58 s on 16 vCPUs (AMD EPYC)."]}}